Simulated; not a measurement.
{"formula": "C18H32CuN2O8P2", "space_group": "P-1", "property": "magnetic ordering temperature, exchange couplings and magnons", "method": {"name": "r²SCAN+rVV10 fit to collinear orders' energies, with a classical Monte Carlo", "program": "The DFT code and UppASD 6.0.2", "known_error": "Our tests had too few crystals with such spins to give its error."}, "notes": ["These values belong to the calculated collinear order, which may well not be the real one, and another order would have others.", "The couplings are from the energies of collinear orders, with the relaxed crystal held. 12 runs were made, in cells of up to 126 atoms. The k-meshes have 12 points.", "The Curie–Weiss temperature is much rougher than an ordering temperature, and can have the wrong sign where couplings compete.", "With the same couplings, quantum spins S would have mean-field and Curie–Weiss temperatures (S + 1)/S times as large as these classical ones.", "The remaining notes are on the crystal's structure and ground state.", "r²SCAN binds monovalent Cu in oxides too weakly against divalent Cu and the metal, by about 0.1 eV for each Cu atom in our test against measurement. So it makes Cu₂O unstable against CuO and Cu, though the real one is stable.", "Without a U, the gap in r²SCAN+rVV10 of a compound with moments on an open d shell can be several times too narrow.", "r²SCAN+rVV10 can choose the wrong magnetic order, or give one to a crystal that really has none."], "caution": "Some of these results are doubtful; see the notes after them.", "values": {"curie_temperature_K": null}, "structure": {"cell": {"a": 6.625, "b": 9.015, "c": 9.696, "alpha": 79.07, "beta": 83.19, "gamma": 74.16}, "sites": [["N", "2i", 0.1881, 0.9877, 0.8234], ["H", "2i", 0.0251, 0.0739, 0.2769], ["H", "2i", 0.017, 0.493, 0.8003], ["H", "2i", 0.0305, 0.4927, 0.6172], ["H", "2i", 0.0076, 0.2834, 0.0528], ["H", "2i", 0.0858, 0.3136, 0.7353], ["H", "2i", 0.1809, 0.9335, 0.4931], ["H", "2i", 0.1759, 0.7538, 0.3913], ["H", "2i", 0.2472, 0.2473, 0.0105], ["H", "2i", 0.2713, 0.5676, 0.493], ["H", "2i", 0.3324, 0.3303, 0.3896], ["H", "2i", 0.3559, 0.3347, 0.2056], ["H", "2i", 0.3506, 0.9465, 0.3065], ["H", "2i", 0.3597, 0.4612, 0.9375], ["H", "2i", 0.4247, 0.0429, 0.9078], ["H", "2i", 0.448, 0.6568, 0.3787], ["H", "2i", 0.452, 0.6148, 0.7128], ["Cu", "1a", 0, 0, 0], ["C", "2i", 0.0144, 0.5669, 0.2795], ["C", "2i", 0.1237, 0.9571, 0.7086], ["C", "2i", 0.248, 0.5632, 0.273], ["C", "2i", 0.2414, 0.9611, 0.581], ["C", "2i", 0.2889, 0.6404, 0.3908], ["C", "2i", 0.3803, 0.3935, 0.2885], ["C", "2i", 0.3753, 0.0196, 0.8137], ["C", "2i", 0.4358, 0.9973, 0.5678], ["C", "2i", 0.4981, 0.9744, 0.3103], ["P", "2i", 0.315, 0.6735, 0.1038], ["O", "2i", 0.1403, 0.2024, 0.0669], ["O", "2i", 0.2231, 0.8466, 0.1079], ["O", "2i", 0.2473, 0.6123, 0.9861], ["O", "2i", 0.4367, 0.3554, 0.9074]], "relaxed_in": "r²SCAN+rVV10", "starting_structure": "a measured one from the Crystallography Open Database"}, "ground_state": {"method": "r²SCAN+rVV10", "program": "dft", "energy_above_hull_meV_per_atom": 127, "magnetic_order": "ferromagnetic", "kind_of_order_is_decided_in_this_method": false}, "notes_on_the_results": {"notes": ["The fit is too poor for any of the figures below to be given as a value. Such a misfit comes from couplings of more than two spins, from orbitals that are filled differently in different orders, or from longer couplings than could be fitted.", "They are fitted to E = −Σ J e·e over pairs of unit vectors, so a positive J favours parallel spins. There are 3 couplings, out to 9.7 Å, which take in those of longer bonds. Of the couplings, 2 are too small to tell from none, and taken as none. The fit misses the energies by 0.09 meV per spin, where those energies span 0.27 meV per spin. The spins are Cu 1.0 μB, by the orders' net moments.", "The chief couplings in meV, each with the first atom's number of such neighbours: Cu–Cu −0.05 (2 at 6.62 Å).", "All of one atom's couplings add up to: Cu −0.10 meV.", "Cooled in UppASD, the model ends in a spiral or canted state, 0.10 meV per spin below this order. In that state the Cu–Cu pairs at 6.62 Å that are parallel in this order have a mean cosine of −1.00. The gain is under twice what the fit misses its own energies by, so it doesn't show which state is really lower.", "In a classical Monte Carlo (UppASD) it is disordered even at a twenty-fifth of the 0.41 K of mean field, so no ordering temperature or magnons are given. Its couplings of over a twentieth of the strongest join the spins only into chains. The Curie–Weiss temperature is −0.41 K.", "The remaining notes are on the crystal's structure and ground state.", "Its volume ends 5% smaller than in the measured structure from which it began. The calculation leaves out thermal and zero-point expansion.", "The magnetic order is undecided, since the lowest states are too close to rank with confidence."]}, "run_times": {"this_property": ["r²SCAN+rVV10 single point, 12 runs (126 atoms, 12 k-points, spin-polarised): 25 to 32 s each on 16 vCPUs (AMD EPYC), summing to 5.6 min.", "UppASD, classical Heisenberg Monte Carlo temperature scan with the model's ground state (1 spin and 1 coupling per cell, supercells of some thousands of spins): 11 s on 16 vCPUs (AMD EPYC).", "Together these used 93 vCPU-minutes."]}}